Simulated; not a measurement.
{"formula": "TlIO4", "space_group": "I4_1/a", "property": "Seebeck coefficient against doping and temperature", "of": {"carriers": "electrons"}, "method": {"name": "Boltzmann equation at a constant relaxation time, on r²SCAN's bands with spin–orbit coupling", "program": "The DFT code and BoltzTraP2 26.3.1", "known_error": "In our only tests with gaps over 1 eV in r²SCAN, on three oxides and TiCoSb, whose gaps reach 2.2 eV, it fell short of all 14 measured coefficients, typically by a third."}, "notes": ["BoltzTraP2 interpolated the bands from 242 k-points that symmetry leaves distinct, and misses further points near the edges by about 1 meV.", "Each mass is that of one parabolic band with as many electrons and the same conductivity or Seebeck coefficient.", "The values without an axis are for grains of all orientations side by side.", "While one sign of carrier conducts, the coefficient depends on how the relaxation time changes with energy, and not on its length. The second set of values has scattering in proportion to the density of states, which in doped crystals missed measurements by more, nearly always falling short, and sometimes had the wrong sign.", "The highest power factor is sought among the dopings of 10¹⁷ to 10²¹ per cm³ that give the coefficient the carriers' own sign, and leave the Fermi level within 0.5 eV of the gap.", "Doping only moves the Fermi level in the static crystal's bands, which is crude at 10²¹ per cm³. Phonon drag and polarons are left out, and whether the crystal can be so doped or so heated isn't calculated.", "The remaining notes are on the crystal's structure and ground state.", "The gap in r²SCAN is typically 20 to 30% too narrow, by our tests."], "structure": {"origin_choice": 2, "cell": {"a": 5.906, "c": 12.682}, "sites": [["Tl", "4a", 0, 0.25, 0.125], ["I", "4b", 0, 0.25, 0.625], ["O", "16f", 0.1291, 0.0372, 0.7043]], "relaxed_in": "r²SCAN", "starting_structure": "a calculated one from the Materials Project"}, "values": {"net_doping_per_cm3": [1e+18, 1e+19, 1e+20, 1e+21], "seebeck_coefficient_microvolt_per_K": {"300 K": [-581, -384, -196, -62], "600 K": [-674, -476, -281, -108], "900 K": [-721, -523, -326, -138]}, "seebeck_coefficient_with_scattering_by_density_of_states_microvolt_per_K": {"300 K": [-523, -326, -144, -18], "600 K": [-612, -414, -220, -55], "900 K": [-664, -465, -269, -89]}, "seebeck_coefficient_by_axis_microvolt_per_K": {"a": {"300 K": [-583, -386, -198, -66], "600 K": [-678, -480, -285, -112], "900 K": [-725, -527, -330, -142]}, "c": {"300 K": [-577, -380, -191, -50], "600 K": [-662, -464, -269, -93], "900 K": [-709, -511, -314, -128]}}, "conductivity_over_relaxation_time_1e18_per_ohm_m_s": {"300 K": [0.034, 0.34, 3.3, 26], "600 K": [0.029, 0.29, 2.8, 23], "900 K": [0.023, 0.23, 2.3, 19]}, "conductivity_over_relaxation_time_by_axis_1e18_per_ohm_m_s": {"a": {"300 K": [0.037, 0.36, 3.6, 29], "600 K": [0.032, 0.32, 3.1, 26], "900 K": [0.026, 0.26, 2.6, 22]}, "c": {"300 K": [0.029, 0.29, 2.8, 20], "600 K": [0.023, 0.23, 2.2, 16], "900 K": [0.018, 0.18, 1.7, 14]}}, "fermi_level_above_the_conduction_band_bottom_eV": {"300 K": [-0.11, -0.05, 0.02, 0.15], "600 K": [-0.28, -0.16, -0.04, 0.13], "900 K": [-0.48, -0.3, -0.12, 0.1]}, "conductivity_mass_in_electron_masses": {"300 K": [0.83, 0.83, 0.86, 1.1], "600 K": [0.98, 0.99, 1.0, 1.2], "900 K": [1.2, 1.2, 1.2, 1.5]}, "seebeck_mass_in_electron_masses": {"300 K": [2.0, 2.0, 2.0, 2.1], "600 K": [2.0, 2.0, 2.0, 2.0], "900 K": [1.9, 1.9, 1.9, 1.8]}, "highest_power_factor_over_relaxation_time_1e10_W_per_m_K2_s": {"300 K": 14, "600 K": 31, "900 K": 40}, "doping_at_that_power_factor_per_cm3": {"300 K": 2e+20, "600 K": 5e+20, "900 K": 6e+20}, "seebeck_coefficient_at_that_power_factor_microvolt_per_K": {"300 K": -139, "600 K": -161, "900 K": -180}, "gap_of_these_bands_eV": 2.32}, "ground_state": {"method": "r²SCAN", "program": "dft", "energy_above_hull_meV_per_atom": 140, "magnetic_order": "none"}, "notes_on_the_results": {"notes": ["The bands have a gap of 2.32 eV, against a gap of 2.35 eV without spin–orbit coupling.", "Within 0.3 eV of their bottom, the conduction bands have minima at a point near k = (0.58, 0.14, 0) (4 valleys). Here k is in the reciprocal axes of the conventional cell. Valleys with a barrier of under 15 meV between them count as one."]}, "run_times": {"this_property": ["r²SCAN+SOC single point with band energies, 3 runs (12 atoms, 4×4×4 k-mesh): from 15 s (bands at 34 k-points) to 48 s (bands at 201 k-points) on 16 vCPUs (Intel Xeon), summing to 81 s.", "BoltzTraP2, band interpolation and Boltzmann transport (12 atoms, 6 bands, 242 irreducible k-points): 4 s on 4 vCPUs (AMD EPYC).", "BoltzTraP2, band interpolation and search for valleys (12 atoms, 6 bands, 242 irreducible k-points): 2 s on 4 vCPUs (AMD EPYC).", "Together these used 22 vCPU-minutes."]}}